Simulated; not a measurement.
{"material": "amorphous Si₀.₆B₀.₄O₁.₈ on monolayer WS₂", "family": "amorphous insulators on monolayer channels", "design": {"channel": "WS2", "host": "Si", "guest": "B", "share": 0.4, "nitrogen": 0}, "what": "one periodic stack of amorphous Si₀.₆B₀.₄O₁.₈ and monolayer WS₂, with two interfaces", "formula": "W12B20H8O94S24Si30", "method": "A stack is periodic, with one perfect trigonal prismatic sheet of 12 formula units between the two faces of a film of the insulator. The film was melted and quenched alone by the learned potential PET-MAD, with every mass set to 25 u, and four hydrogens on each face, which extra anions balance (two H₂O in an oxide). Restraints kept it within 21 Å, the anions apart, and each hydrogen on an anion near its face. That potential, with D3's dispersion, laid the sheet on the film and set the stack's height. Then r²SCAN+rVV10 relaxed its atoms for up to about eight steps at Γ, and r²SCAN at one other k-point lined up the sheet and the film's middle by the potentials at their atoms. The insulator's edges are medians over 6 cells of the glass alone, which PET-MAD quenched and r²SCAN relaxed. They are from PBE0 with 1/ε∞ of exact exchange, in one snapshot of PET-MAD's zero-point and 300 K vibrations. The sheet is cut from the 2H crystal, as r²SCAN+rVV10 relaxes that. Its edges are the free sheet's in HSE06, each moved as spin–orbit coupling moves r²SCAN's. The code is our DFT code, but for the crystal, the spin–orbit shifts and the glass's ε∞, which are VASP's.", "check_against_measurements": {"summary": "This method failed its check, against 20 barriers for holes by photoemission on MoS₂ and WS₂ of one or more layers. A change of insulator was 1.31 eV off (root mean square), where 0.5 was allowed and predicting no change gives 1.28. The values were 1.0 eV off, and the worst, one each of TiO₂ and ZnO, 2.5 eV. Three changes of channel on silica were 0.95 eV off, against 0.57. Six conduction edges by internal photoemission were from 0.4 eV too low to 1.4 eV too high. These figures are from before hydrogen was tethered to the anions in the melt. The channel's gap, which the barrier for electrons subtracts, is unchecked, as are the density, the permittivity and the bonds.", "properties": {}}, "caveats": ["The barriers rest on the dipoles of the film's faces, which the potential and the assumed amount of hydrogen set, and the standard errors leave that out. The potential feels no long-range field, and nothing keeps a film unpolarised. So a stack's barriers are for the film's middle, between faces whose own can differ by 2 eV. An insulator that is grown on a sheet may meet it quite differently, and its screening of the sheet's gap isn't included.", "A stack has a gap if r²SCAN gives it over 0.3 eV at its one k-point. The others are averaged in, and the mean is unsound if they are the majority.", "By our own rule, a cell is partly crystallised if its cations' strongest Bragg peak is over half a perfect crystal's. Glassy ones have 0.15 to 0.4 of it, and some lie between.", "The hybrid's gaps of these glasses can miss those of real films by about 2 eV either way. Silica's is 9.9 eV against a measured 8.9 (Afanas'ev and Stesmans, 2000).", "The quick quench leaves defects in some films, such as molecules of water, or silicon with under four anions."], "against_photoemission": "This very pair wasn't compared. In the check's SiO₂ on monolayer WS₂, the barrier for holes is 0.97 eV above one group's measured value. In the check's SiO₂ on multilayer WS₂, the insulator's conduction edge over the channel's valence edge is 0.59 eV above one group's measured value, and the barrier for holes is 0.85 eV above one group's measured value. This design may miss by another amount.", "this_stack": {"electron_barrier_ev": 3.135, "hole_barrier_ev": 5.17, "r2scan_gap_at_one_k_point_ev": 2.477}, "mean_of_all_stacks": {"electron_barrier_ev": 3.089, "hole_barrier_ev": 5.216, "percent_with_a_gap": 93.75}, "partly_crystallised": false, "strongest_bragg_peak_of_the_cations": 0.132, "closest_pair_across_without_hydrogen": {"atoms": "S–O", "angstrom": 3.01}, "hydrogens_on_no_anion": 0, "oxygens_with_two_or_more_hydrogens": 0, "silicons_with_under_four_anions": 0, "quench_ps": 13.8, "structure_from_learned_potential": {"lattice_angstrom": [[10.97, 0.0, 0.0], [-5.485, 9.5, 0.0], [0.0, 0.0, 27.595]], "sites_fractional": [["W", 0.1672, 0.6694, 0.0512], ["S", 0.8332, 0.3351, 0.9952], ["S", 0.8345, 0.3366, 0.1084], ["W", 0.3334, 0.002, 0.0518], ["S", 0.0002, 0.6686, 0.9943], ["S", 0.0013, 0.6708, 0.1072], ["W", 0.1679, 0.1691, 0.0511], ["S", 0.8335, 0.8359, 0.9944], ["S", 0.8344, 0.8365, 0.1078], ["W", 0.3331, 0.5019, 0.0515], ["S", 0.0008, 0.1697, 0.9951], ["S", 0.0007, 0.169, 0.1072], ["W", 0.5002, 0.8361, 0.0519], ["S", 0.1669, 0.5023, 0.9946], ["S", 0.1668, 0.5033, 0.108], ["W", 0.5008, 0.3364, 0.0519], ["S", 0.1681, 0.0029, 0.9945], ["S", 0.1665, 0.0027, 0.108], ["W", 0.6676, 0.6691, 0.0515], ["S", 0.3343, 0.3358, 0.9948], ["S", 0.3331, 0.3356, 0.1082], ["W", 0.8333, 0.0019, 0.051], ["S", 0.5001, 0.6692, 0.9954], ["S", 0.5005, 0.669, 0.1081], ["W", 0.6675, 0.169, 0.0521], ["S", 0.3341, 0.8361, 0.9949], ["S", 0.333, 0.8355, 0.1083], ["W", 0.8341, 0.5026, 0.0516], ["S", 0.501, 0.1692, 0.9956], ["S", 0.5006, 0.1696, 0.1083], ["W", 0.0006, 0.8362, 0.0509], ["S", 0.6675, 0.502, 0.9952], ["S", 0.6682, 0.5032, 0.1084], ["W", 0.0006, 0.3364, 0.0515], ["S", 0.666, 0.0024, 0.9953], ["S", 0.6683, 0.0026, 0.1084], ["O", 0.5644, 0.3417, 0.4247], ["O", 0.6612, 0.4781, 0.584], ["O", 0.8641, 0.363, 0.3372], ["Si", 0.0158, 0.4772, 0.8558], ["O", 0.3884, 0.0184, 0.2854], ["O", 0.1558, 0.3409, 0.7008], ["O", 0.2427, 0.2839, 0.8213], ["B", 0.5679, 0.5431, 0.3011], ["O", 0.5723, 0.1385, 0.696], ["O", 0.2184, 0.1377, 0.5037], ["Si", 0.3568, 0.4636, 0.4883], ["O", 0.9577, 0.1577, 0.6388], ["O", 0.6684, 0.123, 0.2939], ["B", 0.3828, 0.3734, 0.8144], ["O", 0.0527, 0.5098, 0.7973], ["O", 0.5548, 0.6521, 0.2868], ["Si", 0.2899, 0.4973, 0.5805], ["B", 0.8618, 0.1975, 0.8653], ["Si", 0.9879, 0.8909, 0.704], ["O", 0.55, 0.7061, 0.7272], ["B", 0.1245, 0.053, 0.4693], ["O", 0.3129, 0.9784, 0.6621], ["O", 0.1788, 0.6004, 0.87], ["O", 0.1301, 0.107, 0.4244], ["O", 0.8709, 0.4152, 0.4955], ["O", 0.9407, 0.1654, 0.2164], ["O", 0.6402, 0.29, 0.888], ["Si", 0.1827, 0.5707, 0.3204], ["O", 0.858, 0.8761, 0.3438], ["O", 0.1412, 0.6605, 0.2849], ["Si", 0.989, 0.7223, 0.6118], ["O", 0.6922, 0.4102, 0.8041], ["O", 0.133, 0.9848, 0.3078], ["O", 0.2787, 0.1412, 0.232], ["O", 0.6208, 0.3657, 0.723], ["Si", 0.0216, 0.1833, 0.6929], ["B", 0.634, 0.4021, 0.2419], ["O", 0.0857, 0.5401, 0.3685], ["O", 0.8259, 0.8176, 0.7216], ["Si", 0.1254, 0.1242, 0.8351], ["O", 0.4324, 0.8597, 0.7116], ["O", 0.8234, 0.6361, 0.477], ["O", 0.138, 0.4199, 0.2942], ["O", 0.1274, 0.2966, 0.3657], ["O", 0.2363, 0.3999, 0.5315], ["Si", 0.5009, 0.4212, 0.5674], ["O", 0.8166, 0.1652, 0.4587], ["B", 0.2099, 0.4575, 0.6721], ["Si", 0.4211, 0.0008, 0.7058], ["Si", 0.8518, 0.0928, 0.7818], ["O", 0.2486, 0.9834, 0.5693], ["O", 0.624, 0.8428, 0.3542], ["O", 0.9799, 0.0821, 0.8069], ["O", 0.5733, 0.462, 0.2627], ["O", 0.6909, 0.6946, 0.8021], ["B", 0.7661, 0.9138, 0.3632], ["O", 0.809, 0.1799, 0.8191], ["Si", 0.2029, 0.924, 0.7807], ["O", 0.161, 0.8614, 0.2306], ["Si", 0.2476, 0.1278, 0.5608], ["B", 0.7715, 0.1079, 0.414], ["O", 0.1769, 0.4421, 0.6235], ["Si", 0.9711, 0.7637, 0.5012], ["B", 0.0918, 0.2954, 0.318], ["O", 0.6818, 0.3354, 0.6442], ["O", 0.4544, 0.3399, 0.7814], ["O", 0.5885, 0.2795, 0.3359], ["Si", 0.5056, 0.7532, 0.3138], ["Si", 0.2875, 0.9021, 0.6099], ["B", 0.5883, 0.3701, 0.7704], ["O", 0.2072, 0.7977, 0.8085], ["O", 0.9008, 0.1691, 0.7301], ["O", 0.8175, 0.0234, 0.3954], ["O", 0.3531, 0.0226, 0.7548], ["O", 0.3481, 0.6515, 0.3339], ["O", 0.7172, 0.9372, 0.7758], ["O", 0.9078, 0.0764, 0.5596], ["O", 0.772, 0.1893, 0.5491], ["O", 0.8764, 0.5608, 0.6262], ["O", 0.345, 0.8711, 0.3907], ["B", 0.6251, 0.28, 0.6882], ["O", 0.5686, 0.5044, 0.3479], ["Si", 0.0482, 0.7079, 0.2531], ["O", 0.0582, 0.6851, 0.4809], ["O", 0.4027, 0.2531, 0.5753], ["Si", 0.5157, 0.3466, 0.3691], ["O", 0.8941, 0.5117, 0.8711], ["B", 0.7808, 0.0733, 0.5624], ["O", 0.9835, 0.8309, 0.6504], ["O", 0.8186, 0.0891, 0.8976], ["O", 0.5484, 0.0495, 0.2078], ["O", 0.1781, 0.0167, 0.8199], ["O", 0.6077, 0.2113, 0.485], ["B", 0.9582, 0.0987, 0.2546], ["B", 0.5318, 0.22, 0.4483], ["O", 0.5023, 0.8566, 0.2731], ["O", 0.8767, 0.495, 0.407], ["O", 0.9668, 0.598, 0.2101], ["O", 0.9716, 0.3249, 0.8794], ["O", 0.0603, 0.0615, 0.7043], ["O", 0.9229, 0.9592, 0.2533], ["O", 0.6012, 0.7475, 0.8827], ["B", 0.4025, 0.711, 0.5189], ["O", 0.2971, 0.5892, 0.6894], ["O", 0.3464, 0.2595, 0.365], ["O", 0.3022, 0.3838, 0.438], ["O", 0.4024, 0.6293, 0.4815], ["O", 0.4907, 0.4552, 0.5103], ["Si", 0.7679, 0.2477, 0.4964], ["Si", 0.7038, 0.2289, 0.3386], ["Si", 0.7266, 0.4417, 0.8612], ["B", 0.9434, 0.4668, 0.3708], ["O", 0.4325, 0.4988, 0.5989], ["O", 0.026, 0.9161, 0.478], ["Si", 0.6032, 0.6236, 0.851], ["O", 0.3367, 0.6648, 0.7818], ["O", 0.6925, 0.3484, 0.2196], ["B", 0.7392, 0.4592, 0.619], ["Si", 0.2239, 0.2586, 0.3989], ["O", 0.3313, 0.653, 0.5616], ["Si", 0.2434, 0.0032, 0.2644], ["B", 0.5262, 0.911, 0.5647], ["O", 0.1302, 0.1348, 0.5942], ["O", 0.9358, 0.7332, 0.2856], ["Si", 0.205, 0.651, 0.8119], ["B", 0.378, 0.9793, 0.4128], ["O", 0.6828, 0.5547, 0.8801], ["O", 0.9569, 0.7649, 0.5592], ["Si", 0.9613, 0.8899, 0.2996], ["O", 0.4446, 0.4977, 0.8394], ["B", 0.0008, 0.1234, 0.5969], ["Si", 0.6969, 0.7887, 0.7562], ["O", 0.6857, 0.1454, 0.389], ["O", 0.4844, 0.8543, 0.5186], ["Si", 0.9065, 0.5506, 0.4625], ["O", 0.0983, 0.1088, 0.893], ["O", 0.4087, 0.0969, 0.4348], ["O", 0.6632, 0.9562, 0.5773], ["O", 0.009, 0.1671, 0.2978], ["O", 0.4372, 0.915, 0.5975], ["Si", 0.4029, 0.7058, 0.7273], ["O", 0.0771, 0.8529, 0.7412], ["Si", 0.5248, 0.0122, 0.265], ["O", 0.1484, 0.7459, 0.613], ["H", 0.606, 0.1504, 0.2026], ["H", 0.2791, 0.1293, 0.1974], ["H", 0.8895, 0.5036, 0.2158], ["H", 0.9079, 0.108, 0.1877], ["H", 0.6367, 0.2853, 0.9229], ["H", 0.7451, 0.9987, 0.8859], ["H", 0.012, 0.1027, 0.9042], ["H", 0.5528, 0.7198, 0.9136]]}, "structure_after_r2scan": {"lattice_angstrom": [[10.97, 0.0, 0.0], [-5.485, 9.5, 0.0], [0.0, 0.0, 27.595]], "sites_fractional": [["W", 0.1963, 0.7032, 0.055], ["S", 0.8626, 0.3696, 0.9985], ["S", 0.864, 0.3703, 0.1124], ["W", 0.3627, 0.0357, 0.0555], ["S", 0.0293, 0.7027, 0.998], ["S", 0.0305, 0.7047, 0.1115], ["W", 0.197, 0.2035, 0.0548], ["S", 0.8624, 0.8696, 0.998], ["S", 0.8638, 0.8703, 0.1121], ["W", 0.3621, 0.5358, 0.0555], ["S", 0.0299, 0.2035, 0.9982], ["S", 0.0309, 0.2037, 0.1116], ["W", 0.5289, 0.8698, 0.056], ["S", 0.1962, 0.5362, 0.9982], ["S", 0.1957, 0.5366, 0.1122], ["W", 0.5299, 0.3707, 0.0557], ["S", 0.1973, 0.0365, 0.9982], ["S", 0.1958, 0.0365, 0.1119], ["W", 0.6968, 0.7033, 0.0555], ["S", 0.3638, 0.3705, 0.9982], ["S", 0.3624, 0.3695, 0.1123], ["W", 0.8633, 0.0365, 0.055], ["S", 0.5291, 0.7032, 0.9991], ["S", 0.5293, 0.7025, 0.1124], ["W", 0.697, 0.2035, 0.0558], ["S", 0.3634, 0.8699, 0.9984], ["S", 0.3615, 0.8688, 0.1125], ["W", 0.8634, 0.5367, 0.0555], ["S", 0.53, 0.2035, 0.9993], ["S", 0.5293, 0.2033, 0.1123], ["W", 0.0296, 0.87, 0.0548], ["S", 0.6966, 0.5366, 0.9988], ["S", 0.6971, 0.5371, 0.1126], ["W", 0.0297, 0.37, 0.0551], ["S", 0.6948, 0.0359, 0.9991], ["S", 0.6974, 0.0364, 0.1123], ["O", 0.5566, 0.3276, 0.4253], ["O", 0.6545, 0.4727, 0.5807], ["O", 0.8579, 0.3458, 0.3382], ["Si", 0.0135, 0.4768, 0.8531], ["O", 0.3796, 0.0065, 0.2867], ["O", 0.1497, 0.3378, 0.6987], ["O", 0.237, 0.2852, 0.8236], ["B", 0.5629, 0.5317, 0.3017], ["O", 0.5702, 0.134, 0.6929], ["O", 0.2044, 0.1273, 0.5015], ["Si", 0.346, 0.4558, 0.4853], ["O", 0.9511, 0.1548, 0.6369], ["O", 0.658, 0.1038, 0.2968], ["B", 0.3763, 0.3747, 0.8151], ["O", 0.0518, 0.5096, 0.7945], ["O", 0.5495, 0.6409, 0.2877], ["Si", 0.2842, 0.4923, 0.5782], ["B", 0.8613, 0.1969, 0.864], ["Si", 0.9848, 0.8897, 0.7022], ["O", 0.5485, 0.7037, 0.726], ["B", 0.1128, 0.0414, 0.4669], ["O", 0.3108, 0.9749, 0.6593], ["O", 0.1752, 0.6012, 0.8676], ["O", 0.1201, 0.0948, 0.4218], ["O", 0.8672, 0.4055, 0.4959], ["O", 0.8929, 0.1318, 0.2181], ["O", 0.64, 0.2835, 0.8862], ["Si", 0.1756, 0.5579, 0.3206], ["O", 0.8497, 0.8644, 0.3447], ["O", 0.1356, 0.6532, 0.2875], ["Si", 0.9828, 0.7192, 0.6103], ["O", 0.6847, 0.4006, 0.8018], ["O", 0.1231, 0.9715, 0.3088], ["O", 0.2726, 0.1308, 0.2338], ["O", 0.6023, 0.354, 0.7216], ["Si", 0.0151, 0.1807, 0.6912], ["B", 0.6341, 0.3903, 0.2456], ["O", 0.0795, 0.523, 0.3693], ["O", 0.8238, 0.8151, 0.7206], ["Si", 0.1215, 0.1224, 0.8342], ["O", 0.4301, 0.856, 0.7083], ["O", 0.8154, 0.6233, 0.4762], ["O", 0.1287, 0.4098, 0.2919], ["O", 0.1235, 0.2845, 0.3619], ["O", 0.2286, 0.3936, 0.5295], ["Si", 0.4944, 0.4166, 0.5641], ["O", 0.8084, 0.1518, 0.4606], ["B", 0.2067, 0.4552, 0.6705], ["Si", 0.419, 0.9969, 0.7032], ["Si", 0.8482, 0.0908, 0.7807], ["O", 0.2387, 0.9782, 0.5676], ["O", 0.6152, 0.8291, 0.3555], ["O", 0.9787, 0.0825, 0.8044], ["O", 0.5724, 0.4533, 0.2634], ["O", 0.6892, 0.6907, 0.8009], ["B", 0.7571, 0.9009, 0.3643], ["O", 0.8051, 0.1769, 0.818], ["Si", 0.202, 0.9249, 0.7783], ["O", 0.1517, 0.8495, 0.2317], ["Si", 0.2388, 0.1227, 0.5584], ["B", 0.763, 0.0955, 0.4156], ["O", 0.1733, 0.4417, 0.6217], ["Si", 0.9626, 0.7537, 0.4996], ["B", 0.0848, 0.284, 0.3145], ["O", 0.6735, 0.3349, 0.6431], ["O", 0.4464, 0.3379, 0.7825], ["O", 0.5849, 0.2694, 0.3365], ["Si", 0.497, 0.739, 0.315], ["Si", 0.2809, 0.8978, 0.6073], ["B", 0.5773, 0.3627, 0.7697], ["O", 0.2036, 0.7977, 0.8064], ["O", 0.894, 0.1651, 0.7283], ["O", 0.8083, 0.0113, 0.3965], ["O", 0.3523, 0.0206, 0.752], ["O", 0.3402, 0.6334, 0.3348], ["O", 0.7146, 0.934, 0.775], ["O", 0.8967, 0.0576, 0.5597], ["O", 0.7709, 0.1817, 0.5506], ["O", 0.8684, 0.5586, 0.6246], ["O", 0.349, 0.8643, 0.3875], ["B", 0.6164, 0.2751, 0.6866], ["O", 0.5618, 0.492, 0.3487], ["Si", 0.0407, 0.6957, 0.2545], ["O", 0.0513, 0.6757, 0.4803], ["O", 0.3961, 0.2478, 0.5705], ["Si", 0.51, 0.3343, 0.3695], ["O", 0.8893, 0.5087, 0.8669], ["B", 0.7717, 0.0589, 0.5606], ["O", 0.9792, 0.8294, 0.6484], ["O", 0.822, 0.0904, 0.8967], ["O", 0.5425, 0.0373, 0.2099], ["O", 0.1792, 0.0209, 0.8165], ["O", 0.603, 0.2027, 0.4869], ["B", 0.9354, 0.0779, 0.254], ["B", 0.5267, 0.2069, 0.4492], ["O", 0.4898, 0.8406, 0.2744], ["O", 0.8708, 0.4816, 0.4072], ["O", 0.961, 0.5835, 0.2121], ["O", 0.9722, 0.3255, 0.8764], ["O", 0.0557, 0.0599, 0.7018], ["O", 0.9093, 0.9411, 0.2539], ["O", 0.6069, 0.7492, 0.8816], ["B", 0.3894, 0.7028, 0.5139], ["O", 0.2962, 0.5857, 0.688], ["O", 0.3411, 0.2447, 0.3647], ["O", 0.2915, 0.3707, 0.436], ["O", 0.3855, 0.6192, 0.4767], ["O", 0.4833, 0.4536, 0.5075], ["Si", 0.7633, 0.2381, 0.4979], ["Si", 0.6966, 0.2144, 0.3398], ["Si", 0.7208, 0.4343, 0.8589], ["B", 0.9373, 0.4507, 0.3714], ["O", 0.4254, 0.4912, 0.5967], ["O", 0.0153, 0.904, 0.4752], ["Si", 0.6009, 0.6215, 0.85], ["O", 0.3354, 0.6665, 0.78], ["O", 0.6957, 0.3353, 0.2262], ["B", 0.7314, 0.4563, 0.617], ["Si", 0.2164, 0.246, 0.3964], ["O", 0.3285, 0.6478, 0.5584], ["Si", 0.2347, 0.9912, 0.2654], ["B", 0.5122, 0.9018, 0.5583], ["O", 0.1259, 0.1348, 0.5928], ["O", 0.9272, 0.7194, 0.287], ["Si", 0.2024, 0.6515, 0.8099], ["B", 0.3785, 0.9683, 0.4117], ["O", 0.6739, 0.5445, 0.878], ["O", 0.9501, 0.7598, 0.5574], ["Si", 0.9518, 0.8759, 0.3004], ["O", 0.4395, 0.5019, 0.8383], ["B", 0.9935, 0.1164, 0.5958], ["Si", 0.6949, 0.7859, 0.7555], ["O", 0.6778, 0.1352, 0.3914], ["O", 0.4651, 0.8466, 0.5122], ["Si", 0.9002, 0.5392, 0.4623], ["O", 0.0891, 0.095, 0.8914], ["O", 0.4056, 0.0814, 0.436], ["O", 0.6488, 0.9397, 0.5691], ["O", 0.0028, 0.1564, 0.2941], ["O", 0.4292, 0.9107, 0.5925], ["Si", 0.4015, 0.7034, 0.7256], ["O", 0.0769, 0.8533, 0.7386], ["Si", 0.5148, 0.9974, 0.2667], ["O", 0.1419, 0.7414, 0.6111], ["H", 0.6032, 0.1378, 0.205], ["H", 0.2484, 0.1166, 0.1999], ["H", 0.8848, 0.4884, 0.2181], ["H", 0.8435, 0.0657, 0.1924], ["H", 0.6135, 0.2752, 0.9199], ["H", 0.7469, 0.9993, 0.8863], ["H", 0.0074, 0.0967, 0.9036], ["H", 0.5585, 0.7258, 0.9125]]}, "definitions": "The barrier for holes is the channel's valence edge less the insulator's, and that for electrons is the insulator's conduction edge less the channel's. By our own rule, the glass's valence edge passes over one filled level for every 20 anions, which in oxides usually puts it 0.2 to 0.7 eV under the highest, and with nitrogen can put it further. Its conduction edge passes over up to as many empty levels that are spread over fewer than ten atoms.", "run_times": ["r²SCAN and HSE06 on the channel in our DFT code, 2 runs (3 to 12 atoms): 22 to 28 s each on 16 vCPUs (AMD EPYC, Intel Xeon).", "melt, quench and vibrations of the glass with PET-MAD, 6 runs (126 atoms): 2,717 to 3,313 s each on 4 vCPUs (AMD EPYC).", "r²SCAN relaxation of the glass in our DFT code, 6 runs (126 atoms): 132 to 753 s each on 16 vCPUs (AMD EPYC, Intel Xeon).", "levels of the glass in our DFT code, once with HSE06 and twice with dielectric-dependent PBE0, 6 runs (126 atoms): 256 to 640 s each on 16 vCPUs (AMD EPYC, Intel Xeon).", "melt and quench of the film with PET-MAD, 16 runs (152 atoms): 2,325 to 2,898 s each on 4 vCPUs (AMD EPYC).", "relaxation of the sheet on the film with PET-MAD and D3, 16 runs (188 atoms): 467 to 766 s each on 4 vCPUs (AMD EPYC).", "r²SCAN+rVV10 relaxation of the stack in our DFT code, 16 runs (188 atoms): 66 to 157 s each on 16 vCPUs (AMD EPYC, Intel Xeon)."]}